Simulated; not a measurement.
{"formula": "CoCu", "space_group": "P-3m1", "property": "electric field gradients and quadrupole couplings", "method": {"name": "r²SCAN", "program": "dft", "known_error": "In our tests on 74 crystals, none a known magnet or with a U, 83 quadrupole couplings lay typically 10% from the measured ones, but small ones can be far off, and in four salts with nearly degenerate d orbitals Fe's Mössbauer splittings were mostly 1.6 to 3 times too large."}, "notes": ["The gradients are those of the magnetic state, whose order, uneven filling of the orbitals or slight distortion can give a site a gradient or an asymmetry that the structure's symmetry forbids.", "The remaining notes are on the crystal's structure and ground state.", "r²SCAN puts the magnetic metals Cr, Fe and Co too low in energy beside many of their compounds, so one that has been made can seem unstable, most of all where that element is among its competing phases.", "r²SCAN can give a metal moments that are too large, or that the real one lacks, and can choose the wrong order."], "caution": "Some of these results are doubtful; see the notes after them.", "values": {"sites": null}, "structure": {"cell": {"a": 2.493, "c": 12.374}, "sites": [["Co", "1a", 0, 0, 0], ["Co", "2d", "1/3", "2/3", 0.1616], ["Cu", "1b", 0, 0, 0.5], ["Cu", "2d", "1/3", "2/3", 0.6688]], "relaxed_in": "r²SCAN", "starting_structure": "a calculated one from the Open Quantum Materials Database"}, "ground_state": {"method": "r²SCAN", "program": "dft", "energy_above_hull_meV_per_atom": 52, "magnetic_order": "antiferromagnetic", "kind_of_order_is_decided_in_this_method": false}, "notes_on_the_results": {"notes": ["The gradients are for atoms at rest. Vzz is the tensor's principal value of largest size, in 10²¹ V/m², and η its asymmetry. C_Q is the size of eQVzz/h, for ⁶³Cu, which has spin 3/2 and Q = −220 mb (Stone, IAEA, INDC(NDS)-0833, 2021). A site's number counts its element's sites in the structure's order. None is given as a value, since a gradient at Cu didn't settle.", "The gradient at Cu1 didn't settle, since its Vzz of about −0.18 changes by 0.05 on a coarser mesh of k-points.", "The gradient at Cu2 didn't settle, since its Vzz of about +0.10 changes by 0.11 on a coarser mesh of k-points.", "Vzz at other sites: Co1 −1.63, Co2 +2.16.", "At another element's site that isn't called unsure, a coarser mesh of k-points may change the gradient by up to a quarter, or by 0.04 × 10²¹ V/m² where it is small.", "The remaining notes are on the crystal's structure and ground state.", "Another structure of this formula, one from OQMD in space group P3m1, lies 10 meV per atom below the crystal.", "The magnetic order is undecided, since the lowest states are too close to rank with confidence."]}, "run_times": {"this_property": ["r²SCAN single point with electric field gradients, 2 runs (12 atoms, spin-polarised): 24 s (800 k-points) and 89 s (1,764 k-points) on 16 vCPUs (Intel Xeon)."]}}